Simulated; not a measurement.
{"guest": "Sc", "face": "NiSi(111)", "about": "Sc in place of Si, from the face inwards. That bears on whether it gathers at the face of a growing film of NiSi, or is buried in it. The face was cut from the crystal with a = 5.16, b = 3.36, c = 5.60 Å, with Ni and Si outermost.", "method": "Plane-wave PAW DFT in VASP 6.6.1, with its usual datasets at 450 eV. rev-vdW-DF2 made the structures, from the proposals of the learned potential PET-MAD. RPBE, BEEF-vdW and r²SCAN+rVV10 are single points on those, with all lengths scaled to each one's own lattice. The face is an ideal one, in a small cell with no other defect, and energies are electronic unless they say otherwise. The slab is Ni36Si40, 10.7 Å thick with its lowest 26 atoms held, in a cell of 0.77 nm² by 24.3 Å. Its k-mesh is 2×3 shifted for structures and 4×5 shifted for energies, which are extrapolated from a Gaussian smearing of 0.2 eV, and have a dipole correction. The slab's runs have no spin, and each state was tested for a magnet from one start in rev-vdW-DF2. As the clean slab relaxed, an atom moved by 0.33 Å from the ideal cut. Against rev-vdW-DF2's, lengths are +1.0% in RPBE, +0.5% in BEEF-vdW, -0.8% in r²SCAN+rVV10. The guest is counted from solid Sc, and the atom that it replaces from solid Si, which needn't be in equilibrium with this compound.", "search": "One Si atom was replaced in each of 4 of its planes. At each site, PET-MAD relaxed 32 starts up to 1.5 Å off the site, and DFT the lowest one or two that stayed within 2.4 Å of it and left the other atoms on theirs. Any structure in which whole planes of the film had slid was set aside, even if lower, since these values are for the unfaulted film. The guest may be lower between the atoms, on top of the face, or where a neighbour has filled the site, none of which is sought here, and nor is any barrier.", "known_errors": ["Our check against measurements, mostly quoted ones, had only lone atoms in pure metals, with no halogen and only two on a lattice site. It added the interstitials' zero-point energies. For the deepest H's energy against the enthalpy of solution in the bulk, in 14 cases (H), rev-vdW-DF2 was off by a mean 0.11 eV (24% of their mean size), and by 21% in the changes between them, which met our mark. The first figure is 42% in RPBE, 52% in BEEF-vdW and 23% in r²SCAN+rVV10. For the face's state against the deepest, beside the enthalpy of segregation, in 15 cases (C, S, Si and H), rev-vdW-DF2 was off by a mean 0.29 eV (23% of their mean size), and by 56% in the changes between them, which missed our mark. The first figure is 25% in RPBE, 25% in BEEF-vdW and 30% in r²SCAN+rVV10. Those on a lattice site were off by 0.70 eV (50%) and 0.75 eV (79%), against measurements that we had marked beforehand as weak.", "In random samples, the differences between a case's states and tops moved by a mean 0.01 eV (1% of their mean size) and at most 0.10 eV, in 174 cases, with two more k-points each way in rev-vdW-DF2. Lone atoms' formation energies then moved by a mean 0.01 eV (1% of their mean size) and at most 0.14 eV, in 171 cases. The Bader charges' grid wasn't tested.", "Our DFT code, a second code with its own datasets, differed on the energies between states and tops by a mean 0.02 eV (1% of their mean size) and at most 0.14 eV, in 122 cases, and in r²SCAN+rVV10 by a mean 0.02 eV (1% of their mean size) and at most 0.15 eV, in 122 cases. It didn't repeat the formation energies.", "On lattice sites, a larger slab moved those differences in rev-vdW-DF2 by a mean 0.11 eV (13% of their mean size) and at most 0.53 eV, in 18 cases, and the formation energies by a mean 0.09 eV (5% of their mean size) and at most 0.59 eV, in 20 cases.", "Between the atoms, a larger slab moved those differences in rev-vdW-DF2 by a mean 0.08 eV (4% of their mean size) and at most 0.37 eV, in 9 cases, and the formation energies by a mean 0.05 eV (4% of their mean size) and at most 0.20 eV, in 9 cases.", "With three times the starts, on the same potential, 1 of 119 states and 1 of 15 tops were new or over 0.05 eV lower."], "sites": [{"site_under_the_outermost_atoms_Å": 0.0, "the_guest_lies": "in the site", "formation_energy_eV": {"rev-vdW-DF2": -0.95, "RPBE": -0.88, "BEEF-vdW": -0.98, "r²SCAN+rVV10": -1.1, "range": "0.22 eV, 23% of their mean size", "signs": "agree"}, "energy_over_that_at_4.9_Å_eV": {"rev-vdW-DF2": -1.0, "RPBE": -0.98, "BEEF-vdW": -0.96, "r²SCAN+rVV10": -1.2, "range": "0.24 eV, 23% of their mean size", "signs": "agree"}, "in_rev-vdW-DF2": {"move_off_the_site_Å": 0.48, "height_over_the_clean_face's_outermost_atoms_Å": 0.35, "nearest_neighbours_Å": {"Ni": [2.54, 2.59, 2.61, 2.68], "Si": [2.82, 3.03, 3.04]}, "bader_charge_e": 1.4, "largest_move_of_a_film_atom_Å": 0.22, "it_and_its_neighbours_Å": "Sc 0.00 0.00 0.35; Ni -0.44 1.27 -1.81; Ni -2.50 -0.16 -0.33; Ni 1.87 -0.08 -1.46; Ni 0.90 -2.37 -0.52; Si -1.42 -2.27 -0.55; Si -2.12 2.09 -0.23; Si 0.35 2.95 -0.31"}}, {"site_under_the_outermost_atoms_Å": 0.3, "the_guest_lies": "in the site", "formation_energy_eV": {"rev-vdW-DF2": -1.0, "RPBE": -0.97, "BEEF-vdW": -1.08, "r²SCAN+rVV10": -1.16, "range": "0.19 eV, 18% of their mean size", "signs": "agree"}, "energy_over_that_at_4.9_Å_eV": {"rev-vdW-DF2": -1.05, "RPBE": -1.07, "BEEF-vdW": -1.05, "r²SCAN+rVV10": -1.25, "range": "0.20 eV, 18% of their mean size", "signs": "agree"}, "in_rev-vdW-DF2": {"move_off_the_site_Å": 0.76, "height_over_the_clean_face's_outermost_atoms_Å": 0.07, "nearest_neighbours_Å": {"Ni": [2.51, 2.54, 2.83, 2.92], "Si": [2.77, 2.87, 3.03]}, "bader_charge_e": 1.43, "largest_move_of_a_film_atom_Å": 0.2, "it_and_its_neighbours_Å": "Sc 0.00 0.00 0.07; Ni -1.12 -1.24 -1.81; Ni 2.12 1.37 -0.23; Si -2.74 -0.21 -0.27; Ni -0.03 2.78 -0.50; Si -0.57 -2.81 0.05; Ni -0.08 1.14 -2.62; Si 2.82 -0.89 -0.59"}}, {"site_under_the_outermost_atoms_Å": 2.5, "the_guest_lies": "in the site", "formation_energy_eV": {"rev-vdW-DF2": -0.14, "RPBE": -0.15, "BEEF-vdW": -0.24, "r²SCAN+rVV10": -0.14, "range": "0.10 eV, 60% of their mean size", "signs": "agree"}, "energy_over_that_at_4.9_Å_eV": {"rev-vdW-DF2": -0.19, "RPBE": -0.24, "BEEF-vdW": -0.21, "r²SCAN+rVV10": -0.23, "range": "0.05 eV, 23% of their mean size", "signs": "agree"}, "in_rev-vdW-DF2": {"move_off_the_site_Å": 0.46, "height_over_the_clean_face's_outermost_atoms_Å": -2.08, "nearest_neighbours_Å": {"Ni": [2.4, 2.47, 2.6, 2.65, 2.66, 2.69], "Si": [2.81, 2.88]}, "bader_charge_e": 1.43, "largest_move_of_a_film_atom_Å": 0.62, "it_and_its_neighbours_Å": "Sc 0.00 0.00 -2.08; Ni -0.14 -0.01 0.32; Ni -2.37 -0.02 -2.78; Ni 1.98 1.62 -1.62; Ni -0.44 1.38 -4.29; Ni 1.90 0.06 -3.94; Ni 0.95 -2.37 -2.93; Si -1.34 -2.20 -3.20; Si 0.92 -2.20 -0.46"}}, {"site_under_the_outermost_atoms_Å": 4.9, "the_guest_lies": "in the site", "formation_energy_eV": {"rev-vdW-DF2": 0.05, "RPBE": 0.1, "BEEF-vdW": -0.03, "r²SCAN+rVV10": 0.09, "range": "0.13 eV, of values near zero", "signs": "too near zero to tell"}, "in_rev-vdW-DF2": {"move_off_the_site_Å": 0.33, "height_over_the_clean_face's_outermost_atoms_Å": -4.68, "nearest_neighbours_Å": {"Ni": [2.45, 2.46, 2.53, 2.55, 2.58, 2.67], "Si": [2.8, 2.82, 2.98]}, "bader_charge_e": 1.41, "largest_move_of_a_film_atom_Å": 0.44, "it_and_its_neighbours_Å": "Sc 0.00 0.00 -4.68; Ni -2.38 -0.08 -5.24; Ni 0.11 0.06 -2.22; Ni 1.92 1.53 -4.09; Ni -0.47 1.33 -6.80; Ni 1.87 -0.03 -6.46; Ni 0.93 -2.38 -5.46; Si 0.87 -2.12 -3.09; Si -1.39 -2.22 -5.73; Si -2.19 -0.69 -2.79"}}], "run_times": ["rev-vdW-DF2 single points on a crystal at several volumes in VASP, 3 runs (2 to 8 atoms): 395 to 1,259 s each on 16 vCPUs (AMD EPYC).", "RPBE single points on a crystal at several volumes in VASP, 3 runs (2 to 8 atoms): 23 to 200 s each on 16 vCPUs (AMD EPYC).", "BEEF-vdW single points on a crystal at several volumes in VASP, 3 runs (2 to 8 atoms): 395 to 592 s each on 16 vCPUs (AMD EPYC).", "r²SCAN+rVV10 single points on a crystal at several volumes in VASP, 3 runs (2 to 8 atoms): 231 to 719 s each on 16 vCPUs (AMD EPYC).", "a search with the learned potential PET-MAD, 5 runs (76 atoms): 60 to 90 s each on 16 vCPUs (AMD EPYC, Intel Xeon).", "rev-vdW-DF2 relaxation of a slab in VASP, with the learned potential PET-MAD choosing the steps, 7 runs (76 atoms): 517 to 814 s each on 16 vCPUs (AMD EPYC, Intel Xeon).", "rev-vdW-DF2 single point on a slab in VASP, with Bader's charges by critic2, 6 runs (76 atoms): 655 to 1,156 s each on 16 vCPUs (AMD EPYC, Intel Xeon).", "RPBE, BEEF-vdW and r²SCAN+rVV10 single points on a slab in VASP, 5 runs (76 atoms): 3,671 to 4,791 s each on 16 vCPUs (AMD EPYC, Intel Xeon).", "rev-vdW-DF2 test for spin in VASP, 5 runs (76 atoms): 3,596 to 5,456 s each on 16 vCPUs (AMD EPYC, Intel Xeon)."]}